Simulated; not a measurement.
{"formula": "LaHfPt", "space_group": "P4/nmm", "property": "optical response and colour of a metal", "method": {"name": "r²SCAN", "program": "dft", "known_error": "In our tests on 21 metals, its reflectance near 633 nm missed the measured one by 4 percentage points in the median, but by 19 to 28 in copper, TiN and AuAl₂, and in an earlier test by 38 in VN."}, "notes": ["The spectrum is that of independent particles, without local fields or spin–orbit coupling. The free electrons' damping isn't calculated, but taken as 0.1 eV. The transitions between bands are smeared by 0.1 eV, and their lifetimes, which would smooth peaks and dips, are left out.", "A reflectance is a flat surface's at normal incidence, and the colour is that of its mirror reflection in daylight. They and ε are means over polarisations. The film is free-standing and has that mean ε, and the sunlight is AM1.5G. The sphere is far smaller than the wavelength, and a value for a range is a mean over photon energy.", "r²SCAN misplaces the f levels of La, so the transitions from or to them are unreliable.", "The lowest plasmon is taken as the first energy at which ε₁ rises through zero with an ε₂ under 2, or under 5 if that zero is sharp. The strongest peak of energy loss can lie far higher. Over 8 eV ε₁ often grazes zero, so the plasmon can be many eV wide, and another zero could have counted. Its energy hasn't been tested against measurement."], "values": {"unscreened_plasma_energy_of_free_electrons_eV": 4.25, "least_unscreened_plasma_energy_over_polarisations_eV": 3.87, "polarisation_of_plasmon_and_onset": "along c", "lowest_plasmon_eV": 12.8, "interband_onset_eV": null, "reflectance_percent": {"450 nm": 47, "550 nm": 50, "633 nm": 52, "650 nm": 52}, "permittivity_at_633_nm": {"ε1": 1.6, "ε2": 19}, "interband_ε2": {"0.5 eV": 23, "0.75 eV": 18, "1 eV": 14, "1.25 eV": 16, "1.5 eV": 20, "2 eV": 19, "3 eV": 11, "5 eV": 12}, "colour_CIELAB": {"L*": 76, "a*": 0, "b*": 3, "C*": 3}, "sunlight_absorbed_by_an_opaque_piece_percent": 48, "daylight_through_a_10_nm_film_percent": 27, "width_of_hyperbolic_range_eV": 0.0, "absorption_of_a_small_sphere_in_water_um2_per_um3": {"400 to 700 nm": 17, "700 to 1350 nm": 6.4}, "mean_interband_ε2_from_800_to_2500_nm": 17}, "structure": {"origin_choice": 2, "cell": {"a": 4.701, "c": 6.904}, "sites": [["La", "2c", 0.25, 0.25, 0.38], ["Hf", "2a", 0.75, 0.25, 0], ["Pt", "2c", 0.25, 0.25, 0.8087]], "relaxed_in": "r²SCAN", "starting_structure": "a calculated one from the Alexandria database"}, "ground_state": {"method": "r²SCAN", "program": "dft", "energy_above_hull_meV_per_atom": 0, "magnetic_order": "none"}, "notes_on_the_results": {"notes": ["The free electrons' plasma energy is 4.25 eV (3.9 across c and 4.9 along c). The plasmon is given for light polarised along c, where the crystal conducts best. That polarisation's ε₁ first rises through zero at 1.20 eV, but with an ε₂ of 16 that is too damped to count as a plasmon. The lowest zero that is sharp, or has little loss, is the plasmon at 12.80 eV.", "Up to 8 eV, the mean ε₂ of the transitions between bands has local peaks of 20 at 1.8 eV and 12 at 5.0 eV. For light polarised along c, the ε₂ of the transitions between bands is already over 1 at 0.3 eV, the lowest energy that is looked at, so no onset is given. A clear window, in which it stays under 1 just above the plasmon, is looked for only where the plasmon lies under 5 eV.", "At 633 nm, by axis, ε is 4.2 + 19i across c and −3.5 + 19i along c. Depending on the polarisation, it reflects 50% across c and 57% along c, a contrast of 7 points.", "Between 0.5 and 5 eV, a small sphere of it in water absorbs with its most prominent peak at 4.64 eV, where its cross-section for each volume is 42 μm² per μm³ and ε is 1.5 + 8.6i for the polarisation that absorbs most. The sphere's plasmon needs ε₁ near −3.5 and a small ε₂.", "From 1.63 eV to 2.52 eV, ε₁ is negative for one polarisation and positive for another, and that is the widest of several such stretches. But to count as hyperbolic it has to be larger in size than ε₂ in both, and no such range is 0.05 eV wide. Within that stretch it comes nearest at 2.32 eV, where ε is 3.4 + 16i across c and −4.2 + 15i along c."]}, "run_times": {"this_property": ["r²SCAN single point with independent-particle optics (6 atoms, 392 k-points, 87 empty bands, k·p interpolation between the k-points): 27 min on 4 vCPUs (AMD EPYC)."]}}